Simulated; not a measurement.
{"formula": "SrSnS3", "space_group": "R-3", "property": "Bader charges", "method": {"name": "r²SCAN+rVV10, with Bader's analysis of the density", "program": "our DFT code", "known_error": "In our tests on over 100 crystals, our DFT code's and VASP's mean charges of an element differed by 0.01 e in the median, and by about 0.3 e at most, in perchlorates, where our DFT code's match a calculation with all the electrons."}, "notes": ["A Bader charge is not an oxidation state: in a salt it's usually smaller, and in an alloy it also counts how the atoms share the space.", "Our own script averages the atoms' charges, and gives any maximum of the density on a bond between two like atoms of a non-metal or metalloid to those atoms.", "The values leave out spin–orbit coupling.", "The remaining notes are on the crystal's structure and ground state.", "The gap in r²SCAN+rVV10 is typically 20 to 30% too narrow, by our tests."], "caution": "The crystal's structure or ground state is in some doubt; see the notes after the results.", "structure": {"cell": {"a": 6.787, "c": 19.294}, "sites": [["Sr", "6c", 0, 0, 0.1381], ["Sn", "6c", 0, 0, 0.3393], ["S", "18f", 0.0118, 0.3946, 0.9233]], "relaxed_in": "r²SCAN+rVV10", "starting_structure": "a calculated one from the Alexandria database"}, "values": {"mean_charges_e": {"Sr": 1.55, "Sn": 1.74, "S": -1.1}, "mean_basin_volumes_Å3": {"Sr": 19.4, "Sn": 14.9, "S": 31.3}}, "ground_state": {"method": "r²SCAN+rVV10", "program": "our DFT code", "energy_above_hull_meV_per_atom": 99, "magnetic_order": "none"}, "notes_on_the_results": {"notes": ["The remaining notes are on the crystal's structure and ground state.", "The crystal lies 99 meV per atom above another structure of this formula, one from the Materials Project in space group Pnma."]}, "run_times": {"this_property": ["Our DFT code, r²SCAN+rVV10 single point with Bader charges (10 atoms, 196 k-points): 38 s on 4 vCPUs (Intel Xeon)."]}}